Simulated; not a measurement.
{"series": "The ions of Pt(O)X2, in the gas", "what_changes": "the ligand X", "about": "These values are gathered from the members' own records, and the series may have further members that aren't given here. A pair of members is compared in the methods that have both. The methods disagree on it if two put it in opposite orders, each by more than any stated margin, and it's otherwise too close to tell if one is within that margin. Signs are counted likewise. A percentage is null where the mean size is within the margin. Agreement between methods doesn't show that they're right.", "quantities": [{"quantity": "the vertical ionisation energy, in eV", "methods_and_checks": ["Single points in PySCF, in a triple-zeta basis with diffuse functions (quadruple zeta for CCSD(T)), on ωB97X-D3(BJ) structures, with a shared spin–orbit shift and, unless the value is vertical, zero-point energy. A member may never have been made. The check that follows covers only the members that are marked as within it. On 24 measured vertical ionisation energies of transition metals' compounds (d⁰ and d¹⁰ halides and oxides, metallocenes and two carbonyls), ωB97M-V is off by a mean of 0.22 eV (2.3%), which passes the limit of 5% that was set beforehand, as do its trends."], "members": [{"member": "PtOF2 (X = F)", "ωB97M-V": 11.65, "PBE0-D3(BJ)": 11.47, "r²SCAN-D4": 11.15, "B2GP-PLYP-D3(BJ)": 11.72, "CCSD(T)": 11.66}, {"member": "PtOCl2 (X = Cl)", "note": "The methods disagree on the spin of PtOCl2: the singlet is lower in B2GP-PLYP-D3(BJ), by up to 0.18 eV. The relaxed PtOCl2 is taken as the triplet in every method. In ωB97M-V, PtOCl2⁺ at the neutral's structure is a mixture of spins (⟨S²⟩ is 0.97, against 0.75 for a pure doublet), and no energy is corrected for that. Its own record has more doubts."}, {"member": "PtOBr2 (X = Br)", "note": "The methods disagree on the spin of PtOBr2: the singlet is lower in B2GP-PLYP-D3(BJ), by up to 0.18 eV. The relaxed PtOBr2 is taken as the triplet in every method. In ωB97M-V, PtOBr2⁺ at the neutral's structure is a mixture of spins (⟨S²⟩ is 1.08, against 0.75 for a pure doublet), and no energy is corrected for that. Its own record has more doubts."}, {"member": "PtO(OH)2 (X = OH, hydroxo)", "ωB97M-V": 9.64, "PBE0-D3(BJ)": 9.41, "r²SCAN-D4": 9.15, "B2GP-PLYP-D3(BJ)": 9.79, "CCSD(T)": 9.58}]}, {"quantity": "the adiabatic ionisation energy, in eV", "methods_and_checks": ["Single points in PySCF, in a triple-zeta basis with diffuse functions (quadruple zeta for CCSD(T)), on ωB97X-D3(BJ) structures, with a shared spin–orbit shift and, unless the value is vertical, zero-point energy. A member may never have been made. Each ion has the lowest form that any start reached. Other isomers weren't searched for, and may lie lower. The check that follows covers only the members that are marked as within it. On 23 measured adiabatic ionisation energies of transition metals' compounds (small oxides, carbonyls, Cp compounds and three monofluorides), ωB97M-V is off by a mean of 0.22 eV (2.9%), which passes the limit of 5% that was set beforehand, as do its trends."], "members": [{"member": "PtOF2 (X = F)", "ωB97M-V": 11.0, "PBE0-D3(BJ)": 10.86, "r²SCAN-D4": 10.61, "B2GP-PLYP-D3(BJ)": 10.82, "CCSD(T)": 10.84}, {"member": "PtOCl2 (X = Cl)", "note": "The methods disagree on the spin of PtOCl2: the singlet is lower in B2GP-PLYP-D3(BJ), by up to 0.18 eV. The relaxed PtOCl2 is taken as the triplet in every method.", "ωB97M-V": 10.03, "PBE0-D3(BJ)": 9.82, "r²SCAN-D4": 9.59, "B2GP-PLYP-D3(BJ)": 9.78, "CCSD(T)": 9.78}, {"member": "PtOBr2 (X = Br)", "note": "The methods disagree on the spin of PtOBr2: the singlet is lower in B2GP-PLYP-D3(BJ), by up to 0.18 eV. The relaxed PtOBr2 is taken as the triplet in every method.", "ωB97M-V": 9.61, "PBE0-D3(BJ)": 9.36, "r²SCAN-D4": 9.15, "B2GP-PLYP-D3(BJ)": 9.3, "CCSD(T)": 9.31}, {"member": "PtO(OH)2 (X = OH, hydroxo)", "ωB97M-V": 9.46, "PBE0-D3(BJ)": 9.24, "r²SCAN-D4": 9.03, "CCSD(T)": 9.48}]}, {"quantity": "the adiabatic electron affinity, in eV", "methods_and_checks": ["Single points in PySCF, in a triple-zeta basis with diffuse functions (quadruple zeta for CCSD(T)), on ωB97X-D3(BJ) structures, with a shared spin–orbit shift and, unless the value is vertical, zero-point energy. A member may never have been made. Each ion has the lowest form that any start reached. Other isomers weren't searched for, and may lie lower. The check that follows covers only the members that are marked as within it. On 36 measured adiabatic electron affinities of transition metals' compounds (mostly oxides and carbonyls, with only two halides), ωB97M-V is off by a mean of 0.20 eV (9.8%), which passes the limit of 12% that was set beforehand, as do its trends."], "members": [{"member": "PtOF2 (X = F)", "ωB97M-V": 3.88, "PBE0-D3(BJ)": 3.72, "r²SCAN-D4": 3.68, "B2GP-PLYP-D3(BJ)": 3.85, "CCSD(T)": 3.95}, {"member": "PtOCl2 (X = Cl)", "note": "The methods disagree on the spin of PtOCl2: the singlet is lower in B2GP-PLYP-D3(BJ), by up to 0.18 eV. The relaxed PtOCl2 is taken as the triplet in every method.", "ωB97M-V": 3.89, "PBE0-D3(BJ)": 3.65, "r²SCAN-D4": 3.45, "B2GP-PLYP-D3(BJ)": 3.58, "CCSD(T)": 3.84}, {"member": "PtOBr2 (X = Br)", "note": "The methods disagree on the spin of PtOBr2: the singlet is lower in B2GP-PLYP-D3(BJ), by up to 0.18 eV. The relaxed PtOBr2 is taken as the triplet in every method.", "ωB97M-V": 3.9, "PBE0-D3(BJ)": 3.63, "r²SCAN-D4": 3.41, "B2GP-PLYP-D3(BJ)": 3.53, "CCSD(T)": 3.83}, {"member": "PtO(OH)2 (X = OH, hydroxo)", "ωB97M-V": 2.79, "PBE0-D3(BJ)": 2.65, "r²SCAN-D4": 2.59, "B2GP-PLYP-D3(BJ)": 2.33, "CCSD(T)": 2.68}], "agreement": {"margin": 0.05, "all methods": {"on_each_member's_sign": {"agree": 4, "disagree": 0}, "on_each_pair's_order": {"agree": 3, "disagree": 0, "too_close_to_tell": 3}}, "PBE0-D3(BJ) against ωB97M-V": {"on_each_member's_sign": {"agree": 4, "disagree": 0}, "on_each_pair's_order": {"agree": 3, "disagree": 0, "too_close_to_tell": 3}, "mean_difference": -0.203, "mean_absolute_difference_as_percent_of_the_mean_size": 5.6, "mean_absolute_difference_in_changes_between_members_as_percent_of_their_mean_size": 14.1}, "r²SCAN-D4 against ωB97M-V": {"on_each_member's_sign": {"agree": 4, "disagree": 0}, "on_each_pair's_order": {"agree": 3, "disagree": 0, "too_close_to_tell": 3}, "mean_difference": -0.332, "mean_absolute_difference_as_percent_of_the_mean_size": 9.2, "mean_absolute_difference_in_changes_between_members_as_percent_of_their_mean_size": 33.2}, "B2GP-PLYP-D3(BJ) against ωB97M-V": {"on_each_member's_sign": {"agree": 4, "disagree": 0}, "on_each_pair's_order": {"agree": 3, "disagree": 0, "too_close_to_tell": 3}, "mean_difference": -0.292, "mean_absolute_difference_as_percent_of_the_mean_size": 8.1, "mean_absolute_difference_in_changes_between_members_as_percent_of_their_mean_size": 40.4}, "CCSD(T) against ωB97M-V": {"on_each_member's_sign": {"agree": 4, "disagree": 0}, "on_each_pair's_order": {"agree": 3, "disagree": 0, "too_close_to_tell": 3}, "mean_difference": -0.04, "mean_absolute_difference_as_percent_of_the_mean_size": 2.1, "mean_absolute_difference_in_changes_between_members_as_percent_of_their_mean_size": 16.8}}}, {"quantity": "the peak of the total cross section for ionisation by electrons, in Å²", "methods_and_checks": ["The binary-encounter-Bethe (BEB) model, on PySCF's Hartree–Fock orbitals with its threshold moved to DFT's ionisation energy, or on G₀W₀'s levels from ωB97X-D3(BJ). Both have core potentials beyond Ne. On 1 measured peak cross section of a transition metal's compound, BEB on Hartree–Fock's levels is off by 0.30 Å² (2.0%), but that is too few to judge."], "members": [{"member": "PtOF2 (X = F)", "BEB on Hartree–Fock's levels": 7.54, "BEB on G₀W₀'s levels": 9.29}, {"member": "PtOCl2 (X = Cl)", "note": "The methods disagree on the spin of PtOCl2: the singlet is lower in B2GP-PLYP-D3(BJ), by up to 0.18 eV. The relaxed PtOCl2 is taken as the triplet in every method.", "BEB on Hartree–Fock's levels": 11.7, "BEB on G₀W₀'s levels": 13.7}, {"member": "PtOBr2 (X = Br)", "note": "The methods disagree on the spin of PtOBr2: the singlet is lower in B2GP-PLYP-D3(BJ), by up to 0.18 eV. The relaxed PtOBr2 is taken as the triplet in every method.", "BEB on Hartree–Fock's levels": 13.3, "BEB on G₀W₀'s levels": 15.4}, {"member": "PtO(OH)2 (X = OH, hydroxo)", "BEB on Hartree–Fock's levels": 9.54, "BEB on G₀W₀'s levels": 11.5}], "agreement": {"BEB on G₀W₀'s levels against BEB on Hartree–Fock's levels": {"on_each_member's_sign": {"agree": 4, "disagree": 0}, "on_each_pair's_order": {"agree": 6, "disagree": 0}, "mean_difference": 1.95, "mean_absolute_difference_as_percent_of_the_mean_size": 18.6, "mean_absolute_difference_in_changes_between_members_as_percent_of_their_mean_size": 5.6}}}, {"quantity": "the mean static electronic polarisability, in Å³", "methods_and_checks": ["ωB97M-V without its VV10 term, in PySCF, with all electrons in x2c-TZVPPall and diffuse functions. The polarisability is the electronic part alone, from the dipole in small static fields. The check that follows covers only the members that are marked as within it. On 16 measured polarisabilities (of hydrides, halides, three metallocenes and OsO4), ωB97M-V is off by a mean of 0.31 Å³ (3.6%), which passes the limit of 6% that was set beforehand, as do its trends."], "members": [{"member": "PtOF2 (X = F)", "ωB97M-V": 5.89}, {"member": "PtOCl2 (X = Cl)", "note": "The methods disagree on the spin of PtOCl2: the singlet is lower in B2GP-PLYP-D3(BJ), by up to 0.18 eV. The relaxed PtOCl2 is taken as the triplet in every method.", "ωB97M-V": 10.9}, {"member": "PtOBr2 (X = Br)", "note": "The methods disagree on the spin of PtOBr2: the singlet is lower in B2GP-PLYP-D3(BJ), by up to 0.18 eV. The relaxed PtOBr2 is taken as the triplet in every method.", "ωB97M-V": 13.7}, {"member": "PtO(OH)2 (X = OH, hydroxo)", "ωB97M-V": 7.39}]}]}